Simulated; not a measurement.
{"formula": "Ni3In2Sn", "space_group": "P6/mmm", "property": "relaxed structure and formation energy", "method": {"name": "r²SCAN", "program": "dft", "known_error": "On alloys and other crystals with few anions or none in our tests, it missed measured formation enthalpies by 0.05 eV per atom and volumes by 1.5% on average. Its competing phases and elements may have used one too. Put on one zero, their energies agreed within 0.13 meV per atom in nine of ten, but about one magnetic run in fifty ended in another state."}, "notes": ["A learned potential took the relaxation's first steps, and DFT finished it. No distortion of lower symmetry was looked for, except any that an order of spins or orbitals brings, so the crystal may be unstable against one.", "The values with spin–orbit coupling rest on a further run, with no atom moved. All the others leave it out.", "The hull is built from a list of measured and predicted phases of these elements, in the same method. Most of those were relaxed by a learned potential and then loosely by DFT, which in a few left the potential's cell as it was.", "In our tests the cohesive energies of 22 transition metals missed by 0.4 eV per atom on average, and a compound carries its elements' errors in proportion.", "The states at the Fermi level are averaged over about 0.1 eV.", "r²SCAN puts grey tin, the reference for Sn, about 0.1 eV per atom too far below white tin, the metal (against the real difference in Mehl et al., arXiv:2010.07168). So a metal's formation energy can be about 0.1 eV too high for each Sn atom, as our fit to measured intermetallics also finds, with a wide scatter. That changes its energy above the hull only where elemental Sn is a competing phase."], "structure": {"cell": {"a": 5.173, "c": 4.394}, "sites": [["Ni", "3f", 0.5, 0, 0], ["In", "2d", "1/3", "2/3", 0.5], ["Sn", "1a", 0, 0, 0]], "relaxed_in": "r²SCAN", "before_relaxation": {"source": "a calculated one, made by putting other elements into a structure from the Materials Project or the Crystallography Open Database and relaxing it with the learned potential PET-OMat", "space_group": "P6/mmm", "cell": {"a": 5.225, "c": 4.433}, "sites": [["Ni", "3f", 0.5, 0, 0], ["In", "2d", "1/3", "2/3", 0.5], ["Sn", "1a", 0, 0, 0]]}}, "values": {"formation_energy_eV_per_atom": -0.216, "energy_above_hull_meV_per_atom": 21, "cohesive_energy_eV_per_atom": 3.89, "band_gap_eV": 0.0, "states_at_fermi_level_per_eV_per_atom": 0.59, "unenhanced_sommerfeld_coefficient_mJ_per_K2_per_mol_of_atoms": 1.39, "density_g_per_cm3": 8.55, "volume_Å3_per_atom": 16.97, "magnetic_order": "none", "formation_energy_with_spin_orbit_eV_per_atom": -0.216, "band_gap_with_spin_orbit_eV": 0.0, "states_at_fermi_level_with_spin_orbit_per_eV_per_atom": 0.59, "dimensions_of_bonding": 3, "is_polar": false, "nearest_neighbours_Å": {"Ni–Ni": 2.59, "Ni–Sn": 2.59, "Ni–In": 2.66}, "neighbours": {"Ni": "4 Ni at 2.59 Å, 2 Sn at 2.59 Å and 4 In at 2.66 Å", "In": "6 Ni at 2.66 Å and 3 In at 2.99 Å", "Sn": "6 Ni at 2.59 Å"}, "shortest_distances_of_other_pairs_Å": {"In–Sn": 3.71}, "lowest_mixture_of_other_formulas": [{"formula": "Ni12In7Sn5", "space_group": "Pmm2", "share_of_atoms": 0.8, "formation_energy_eV_per_atom": -0.24, "structure_is_from": "our own calculations"}, {"formula": "NiIn", "space_group": "P6/mmm", "share_of_atoms": 0.2, "formation_energy_eV_per_atom": -0.222, "structure_is_from": "the Materials Project"}], "energy_above_that_mixture_meV_per_atom": 21}, "notes_on_the_results": {"notes": ["The formation energy is relative to ferromagnetic fcc Ni, tetragonal In and grey Sn.", "Another structure of this formula, one from our own calculations in space group Pmma, lies 21 meV per atom below the crystal. That structure has a formation energy of −0.236 eV per atom and 17.0 Å³ per atom, and is listed with 12 atoms in its primitive cell. On its own mesh of k-points, that structure's gap is zero in r²SCAN.", "No lower state came from starting with parallel or opposed spins."]}, "run_times": {"relaxation_and_ground_state": ["The learned potential PET-OMat, first guess at the structure, which DFT may not use (6 atoms): 9 s on 4 vCPUs (AMD EPYC).", "r²SCAN single point, 12 runs: from 7 s (6 atoms, 392 k-points, light settings) to 49 s (12 atoms, 192 k-points, spin-polarised, light settings) on 4 vCPUs (AMD EPYC), summing to 4.1 min.", "r²SCAN relaxation (6 atoms, 441 k-points, 5 steps): 13 s on 4 vCPUs (AMD EPYC).", "r²SCAN single point with band energies (6 atoms, 576 k-points, bands at 192 k-points): 17 s on 4 vCPUs (AMD EPYC).", "r²SCAN single point with density of states (6 atoms, 252 k-points, 2,016-point k-mesh for the density of states): 14 s on 4 vCPUs (AMD EPYC).", "r²SCAN+SOC single point with density of states (6 atoms, 252 k-points, 2,016-point k-mesh for the density of states): 12 s on 16 vCPUs (AMD EPYC).", "Together these used 23 vCPU-minutes."]}}